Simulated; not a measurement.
{"formula": "NaTl2InCl4", "space_group": "P2/m", "property": "effective masses", "method": {"name": "r²SCAN+rVV10 without spin–orbit coupling or phonons, as the bare bands' conductivity masses, averaged over each edge's carriers at 300 K", "program": "The DFT code and BoltzTraP2 26.3.1", "known_error": "In our tests against HSE06 with spin–orbit coupling, r²SCAN's mean masses were 8% off for the electrons of 12 semiconductors and 13% off for the holes of nine, which were mostly too light."}, "notes": ["A carrier's mass is the harmonic mean over directions.", "The distance to the next band is the least at one k-point, among the states within 0.1 eV of the edge.", "Spin–orbit coupling on its heavy atoms can change the masses markedly.", "Coordinates of k are in the reciprocal axes of the conventional cell.", "The remaining notes are on the crystal's structure and ground state.", "Without spin–orbit coupling, the gap in r²SCAN+rVV10 of a halide of Tl or Pb is typically about 10% too narrow.", "With spin–orbit coupling a gap in r²SCAN+rVV10 is usually too narrow, so it needn't be nearer the real one than the gap without."], "structure": {"cell": {"a": 7.559, "b": 4.283, "c": 7.656, "beta": 108.43}, "sites": [["Na", "1a", 0, 0, 0], ["Tl", "1e", 0.5, 0.5, 0], ["Tl", "1g", 0.5, 0, 0.5], ["In", "1f", 0, 0.5, 0.5], ["Cl", "2m", 0.2305, 0, 0.7651], ["Cl", "2n", 0.2228, 0.5, 0.2248]], "relaxed_in": "r²SCAN+rVV10", "starting_structure": "a calculated one from the Alexandria database"}, "values": {"electron_mass_mₑ": 0.5, "electron_masses_by_direction_mₑ": {"at 4° from [10−1]": 0.39, "along b": 0.57, "at 3° from [101]": 0.58}, "electron_density_of_states_mass_mₑ": 0.5, "effective_density_of_conduction_states_at_300_K_per_cm3": 8.9e+18, "conduction_bottom_at": "zone-boundary point k = (0.5, 0.5, −0.5)", "distance_to_the_next_conduction_band_eV": 0.07, "hole_mass_mₑ": 0.4, "hole_masses_by_direction_mₑ": {"at 18° from the normal to the bc plane": 0.34, "at 18° from c": 0.42, "along b": 0.46}, "hole_density_of_states_mass_mₑ": 0.43, "effective_density_of_valence_states_at_300_K_per_cm3": 7.1e+18, "valence_top_at": "Γ", "distance_to_the_next_valence_band_eV": 2.59}, "ground_state": {"method": "r²SCAN+rVV10", "program": "dft", "energy_above_hull_meV_per_atom": 76, "magnetic_order": "none"}, "run_times": {"this_property": ["r²SCAN+rVV10 single point with band energies, 5 runs (8 atoms, 48 k-points): from 6 s (bands at 204 k-points) to 12 s (bands at 320 k-points) on 16 vCPUs, summing to 39 s.", "r²SCAN+rVV10 single point with band energies (8 atoms, 48 k-points, bands at 56 k-points): 20 s on 4 vCPUs (Intel Xeon).", "BoltzTraP2, band interpolation and Boltzmann transport (8 atoms, 3 bands, 562 irreducible k-points): 34 s on 4 vCPUs (AMD EPYC).", "Together these used 14 vCPU-minutes."]}}